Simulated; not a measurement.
{"formula": "Ba3HoRu2O9", "space_group": "P6_3/mmc", "property": "infrared spectrum", "method": {"name": "r²SCAN, from the harmonic vibrations at Γ and the Born charges, with those charges from Berry phases, and with the electronic permittivity in HSE06", "program": "our DFT code", "known_error": "In our tests of r²SCAN on 200 measured infrared and Raman lines of 41 crystals, half of the frequencies were within 1.6% and nine in ten within 7%, soft ones worst, but no intensity was compared with a measurement; none of those tests used our PAW files with 4f in the core or was on a magnet."}, "notes": ["In our tests HSE06's electronic permittivity was 5% below the measured one in MnO, and 7 to 25% below PBEsol+U's in four oxides.", "By symmetry, the optical modes are 5A1g + 6E1g + 8E2g, seen in Raman spectra alone; 6A2u + 8E1u, seen in infrared spectra alone; and A1u + 2A2g + 6B1g + 2B1u + B2g + 6B2u + 7E2u, seen in neither.", "Only a few kinds of bond are examined in naming a mode's motion, so it may also stretch others.", "The lines are at their harmonic, transverse frequencies. Stability away from Γ wasn't calculated. Intensities are areas, averaged over directions and for a mole of the formula as it's written. A relative one has the largest as 100, and is null where symmetry forbids the line. Brackets give the direction of the field that is absorbed. Only the main shares of the kinetic energy are given.", "The remaining notes are on the crystal's structure and ground state.", "Ho is calculated as trivalent, with its 4f electrons held in the core, so their moment and levels are left out. Its PAW file is pslibrary's, regenerated with an added f projector that was set by agreement with VASP.", "r²SCAN can choose the wrong magnetic order, or give one to a crystal that really has none."], "caution": "The crystal's structure or ground state is in some doubt; see the notes after the results.", "structure": {"cell": {"a": 5.903, "c": 14.422}, "sites": [["Ba", "2b", 0, 0, 0.25], ["Ba", "4f", "1/3", "2/3", 0.0974], ["Ho", "2a", 0, 0, 0], ["Ru", "4f", "1/3", "2/3", 0.6615], ["O", "6h", 0.5111, 0.0222, 0.25], ["O", "12k", 0.1754, 0.3508, 0.5881]], "relaxed_in": "r²SCAN", "starting_structure": "a measured one from the Crystallography Open Database"}, "values": {"infrared_active_lines": 14, "strongest_line_cm-1": 603, "its_intensity_km_per_mol": 4245, "total_intensity_km_per_mol": 16621, "highest_polar_longitudinal_frequency_cm-1": 735, "lines": [{"frequency_cm-1": 54, "symmetry": "E2u", "relative_intensity": null, "raman_active": false, "kinetic_energy": "Ba 37%, Ho 27%, O 21%"}, {"frequency_cm-1": 60, "symmetry": "A2g", "relative_intensity": null, "raman_active": false, "kinetic_energy": "O 100%", "motion": "turns Ru₂O₉ groups"}, {"frequency_cm-1": 64, "symmetry": "E2g", "relative_intensity": null, "raman_active": true, "kinetic_energy": "Ba 81%"}, {"frequency_cm-1": 67, "symmetry": "B1g", "relative_intensity": null, "raman_active": false, "kinetic_energy": "Ba 98%"}, {"frequency_cm-1": 73, "symmetry": "A2u (∥ c)", "relative_intensity": 5, "raman_active": false, "kinetic_energy": "Ba 75%"}, {"frequency_cm-1": 77, "symmetry": "E1g", "relative_intensity": null, "raman_active": true, "kinetic_energy": "O 51%, Ba 33%, Ru 16%", "motion": "turns Ru₂O₉ groups"}, {"frequency_cm-1": 83, "symmetry": "A1g", "relative_intensity": null, "raman_active": true, "kinetic_energy": "Ba 99%"}, {"frequency_cm-1": 87, "symmetry": "B2u", "relative_intensity": null, "raman_active": false, "kinetic_energy": "Ba 98%"}, {"frequency_cm-1": 92, "symmetry": "E1u (⊥ c)", "relative_intensity": 2, "raman_active": false, "kinetic_energy": "Ba 89%"}, {"frequency_cm-1": 103, "symmetry": "E2g", "relative_intensity": null, "raman_active": true, "kinetic_energy": "Ba 99%"}, {"frequency_cm-1": 104, "symmetry": "E1g", "relative_intensity": null, "raman_active": true, "kinetic_energy": "Ba 66%, O 29%"}, {"frequency_cm-1": 106, "symmetry": "E2u", "relative_intensity": null, "raman_active": false, "kinetic_energy": "Ba 61%, O 22%"}, {"frequency_cm-1": 108, "symmetry": "B1g", "relative_intensity": null, "raman_active": false, "kinetic_energy": "Ba 100%"}, {"frequency_cm-1": 109, "symmetry": "A2u (∥ c)", "relative_intensity": 4, "raman_active": false, "kinetic_energy": "Ba 73%, Ru 17%"}, {"frequency_cm-1": 111, "symmetry": "E1u (⊥ c)", "relative_intensity": 17, "raman_active": false, "kinetic_energy": "Ba 63%"}, {"frequency_cm-1": 119, "symmetry": "B1u", "relative_intensity": null, "raman_active": false, "kinetic_energy": "O 100%", "motion": "turns Ru₂O₉ groups"}, {"frequency_cm-1": 129, "symmetry": "E2g", "relative_intensity": null, "raman_active": true, "kinetic_energy": "O 59%, Ru 23%, Ba 18%"}, {"frequency_cm-1": 145, "symmetry": "B2g", "relative_intensity": null, "raman_active": false, "kinetic_energy": "O 100%", "motion": "bends Ru₂O₉ groups"}, {"frequency_cm-1": 146, "symmetry": "B2u", "relative_intensity": null, "raman_active": false, "kinetic_energy": "Ho 84%"}, {"frequency_cm-1": 151, "symmetry": "B1g", "relative_intensity": null, "raman_active": false, "kinetic_energy": "Ru 74%, O 25%", "motion": "shifts Ru₂O₉ groups"}, {"frequency_cm-1": 170, "symmetry": "E2g", "relative_intensity": null, "raman_active": true, "kinetic_energy": "O 75%, Ru 24%", "motion": "bends Ru₂O₉ groups"}, {"frequency_cm-1": 176, "symmetry": "E1u (⊥ c)", "relative_intensity": 23, "raman_active": false, "kinetic_energy": "Ho 44%, O 41%"}, {"frequency_cm-1": 182, "symmetry": "E2u", "relative_intensity": null, "raman_active": false, "kinetic_energy": "Ho 61%, O 33%"}, {"frequency_cm-1": 186, "symmetry": "A2u (∥ c)", "relative_intensity": 18, "raman_active": false, "kinetic_energy": "Ho 70%"}, {"frequency_cm-1": 193, "symmetry": "A1u", "relative_intensity": null, "raman_active": false, "kinetic_energy": "O 100%", "motion": "bends Ru₂O₉ groups"}, {"frequency_cm-1": 202, "symmetry": "E1u (⊥ c)", "relative_intensity": 10, "raman_active": false, "kinetic_energy": "O 78%, Ho 20%", "motion": "bends Ru₂O₉ groups"}, {"frequency_cm-1": 239, "symmetry": "A2g", "relative_intensity": null, "raman_active": false, "kinetic_energy": "O 100%", "motion": "bends Ru₂O₉ groups"}, {"frequency_cm-1": 250, "symmetry": "B1u", "relative_intensity": null, "raman_active": false, "kinetic_energy": "O 100%", "motion": "bends Ru₂O₉ groups"}, {"frequency_cm-1": 257, "symmetry": "E2u", "relative_intensity": null, "raman_active": false, "kinetic_energy": "O 83%, Ru 16%", "motion": "bends Ru₂O₉ groups"}, {"frequency_cm-1": 257, "symmetry": "E1g", "relative_intensity": null, "raman_active": true, "kinetic_energy": "Ru 66%, O 34%", "motion": "bends Ru₂O₉ groups"}, {"frequency_cm-1": 282, "symmetry": "E1u (⊥ c)", "relative_intensity": 13, "raman_active": false, "kinetic_energy": "O 87%", "motion": "bends Ru₂O₉ groups"}, {"frequency_cm-1": 286, "symmetry": "E2u", "relative_intensity": null, "raman_active": false, "kinetic_energy": "Ru 52%, O 46%", "motion": "bends Ru₂O₉ groups"}, {"frequency_cm-1": 288, "symmetry": "A1g", "relative_intensity": null, "raman_active": true, "kinetic_energy": "Ru 55%, O 45%", "motion": "bends Ru₂O₉ groups"}, {"frequency_cm-1": 298, "symmetry": "B2u", "relative_intensity": null, "raman_active": false, "kinetic_energy": "Ru 49%, O 36%", "motion": "bends Ru₂O₉ groups"}, {"frequency_cm-1": 321, "symmetry": "E2g", "relative_intensity": null, "raman_active": true, "kinetic_energy": "O 87%", "motion": "bends Ru₂O₉ groups"}, {"frequency_cm-1": 326, "symmetry": "A2u (∥ c)", "relative_intensity": 27, "raman_active": false, "kinetic_energy": "O 71%, Ru 29%", "motion": "bends Ru₂O₉ groups"}, {"frequency_cm-1": 329, "symmetry": "E1g", "relative_intensity": null, "raman_active": true, "kinetic_energy": "O 91%", "motion": "bends Ru₂O₉ groups"}, {"frequency_cm-1": 351, "symmetry": "E1u (⊥ c)", "relative_intensity": 8, "raman_active": false, "kinetic_energy": "O 85%", "motion": "bends Ru₂O₉ groups"}, {"frequency_cm-1": 351, "symmetry": "E2g", "relative_intensity": null, "raman_active": true, "kinetic_energy": "O 91%", "motion": "bends Ru₂O₉ groups"}, {"frequency_cm-1": 359, "symmetry": "B1g", "relative_intensity": null, "raman_active": false, "kinetic_energy": "O 92%", "motion": "bends Ru₂O₉ groups"}, {"frequency_cm-1": 394, "symmetry": "B2u", "relative_intensity": null, "raman_active": false, "kinetic_energy": "O 69%, Ru 31%", "motion": "bends Ru₂O₉ groups"}, {"frequency_cm-1": 400, "symmetry": "E2u", "relative_intensity": null, "raman_active": false, "kinetic_energy": "O 100%", "motion": "stretches Ru–O antisymmetrically"}, {"frequency_cm-1": 401, "symmetry": "E1g", "relative_intensity": null, "raman_active": true, "kinetic_energy": "O 100%", "motion": "stretches Ru–O antisymmetrically"}, {"frequency_cm-1": 403, "symmetry": "A1g", "relative_intensity": null, "raman_active": true, "kinetic_energy": "O 64%, Ru 35%", "motion": "bends Ru₂O₉ groups"}, {"frequency_cm-1": 462, "symmetry": "A2u (∥ c)", "relative_intensity": 38, "raman_active": false, "kinetic_energy": "O 84%, Ru 15%", "motion": "stretches Ru–O"}, {"frequency_cm-1": 502, "symmetry": "B1g", "relative_intensity": null, "raman_active": false, "kinetic_energy": "O 85%", "motion": "stretches Ru–O"}, {"frequency_cm-1": 522, "symmetry": "E1u (⊥ c)", "relative_intensity": 57, "raman_active": false, "kinetic_energy": "O 82%, Ru 18%", "motion": "stretches Ru–O"}, {"frequency_cm-1": 522, "symmetry": "E2g", "relative_intensity": null, "raman_active": true, "kinetic_energy": "O 84%, Ru 16%", "motion": "stretches Ru–O"}, {"frequency_cm-1": 584, "symmetry": "E2u", "relative_intensity": null, "raman_active": false, "kinetic_energy": "O 95%", "motion": "stretches Ru–O antisymmetrically"}, {"frequency_cm-1": 595, "symmetry": "B2u", "relative_intensity": null, "raman_active": false, "kinetic_energy": "O 91%", "motion": "stretches Ru–O symmetrically"}, {"frequency_cm-1": 597, "symmetry": "A1g", "relative_intensity": null, "raman_active": true, "kinetic_energy": "O 94%", "motion": "stretches Ru–O symmetrically"}, {"frequency_cm-1": 603, "symmetry": "E1g", "relative_intensity": null, "raman_active": true, "kinetic_energy": "O 96%", "motion": "stretches Ru–O antisymmetrically"}, {"frequency_cm-1": 603, "symmetry": "E1u (⊥ c)", "relative_intensity": 100, "raman_active": false, "kinetic_energy": "O 95%", "motion": "stretches Ru–O antisymmetrically"}, {"frequency_cm-1": 621, "symmetry": "E2g", "relative_intensity": null, "raman_active": true, "kinetic_energy": "O 96%", "motion": "stretches Ru–O antisymmetrically"}, {"frequency_cm-1": 633, "symmetry": "A2u (∥ c)", "relative_intensity": 71, "raman_active": false, "kinetic_energy": "O 98%", "motion": "stretches Ru–O symmetrically"}, {"frequency_cm-1": 726, "symmetry": "B2u", "relative_intensity": null, "raman_active": false, "kinetic_energy": "O 94%", "motion": "stretches Ru–O symmetrically"}, {"frequency_cm-1": 790, "symmetry": "B1g", "relative_intensity": null, "raman_active": false, "kinetic_energy": "O 95%", "motion": "stretches Ru–O symmetrically"}, {"frequency_cm-1": 797, "symmetry": "A1g", "relative_intensity": null, "raman_active": true, "kinetic_energy": "O 96%", "motion": "stretches Ru–O symmetrically"}]}, "ground_state": {"method": "r²SCAN", "program": "our DFT code", "energy_above_hull_meV_per_atom": 0, "magnetic_order_without_4f_moments": "antiferromagnetic"}, "notes_on_the_results": {"notes": ["The Born charges, as means over directions and each element's atoms, are 2.82 for Ba, 5.94 for Ho, 4.47 for Ru and −2.59 for O. A line's dipole needn't follow from the mean Born charges, since their principal values run from 1.58 to 3.09 for Ba and from −5.11 to −1.60 for O.", "The remaining notes are on the crystal's structure and ground state.", "Without a U, the gap in r²SCAN of a compound with moments on an open d shell can be several times too narrow.", "The ground state leaves out spin–orbit coupling, which is strong on Ru, and can change or remove the moments, and with them the order and any gap."]}, "run_times": {"this_property": ["Our DFT code, r²SCAN finite-difference Γ-point phonons with their ground state (30 atoms, 81 k-points, spin-polarised): 28 min on 16 vCPUs (AMD EPYC).", "Our DFT code, r²SCAN single point with Berry-phase polarisation, 15 runs (30 atoms, 147 k-points, spin-polarised): 26 s to 2.1 min each on 16 vCPUs, summing to 19 min.", "Our DFT code, HSE06 single point (30 atoms, 32 k-points, spin-polarised): 9.4 min on 16 vCPUs (AMD EPYC).", "Our DFT code, HSE06 DFPT permittivity and Born charges with their ground state (30 atoms, 32 k-points, spin-polarised): 40 min on 32 vCPUs (AMD EPYC).", "Together these used 36 vCPU-hours."]}}